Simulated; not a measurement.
{"property": "energy of a planar fault", "host": "ZnS", "host_structure": "zinc-blende", "fault": "coherent twin boundary on (1 1 1)", "condition": "2×10²⁰ free holes per cm³", "series": ["The coherent twin boundary on (1 1 1) in zinc-blende ZnS, by free carriers"], "definition": "The energy is the excess over the perfect crystal, for each unit of the fault's area. The twin is a rotated one, which keeps the crystal's polarity. The carriers have a uniform background of opposite charge in place of dopants, in the neutral crystal's lattice. The smearing weakens their binding, and a deep level can draw only on the carriers of this short cell.", "method": "r²SCAN, with plane waves and PAW, in a periodic cell of 44 atoms with no vacuum, and two boundaries in its 68 Å. The stacking defines the structure, so none was searched for. The atoms and the cell relaxed along the normal, keeping the threefold symmetry. The plane waves faded out smoothly about a cutoff of 360 eV, with Gaussian smearing of 0.1 eV, and energies are taken to zero width. It was relaxed on 13×13×1 k-points, and its energy is on 27×27×2. The DFT code's search for lower electronic states ran on each final structure, and included magnetic ones. HSE06, PBEsol and LDA repeated it as single points on r²SCAN's structures, at 300, 300 and 300 eV. The structures were scaled by 0.994 for PBEsol and 0.983 for LDA, which brings the pure host to that functional's own volume. HSE06 took the coarser mesh, and its energies add r²SCAN's change from that to the finer one. There is no spin–orbit coupling, and no vibration or temperature. Neighbours are listed out to 2.85 Å, or to 1.22 times the nearest one's distance if that is more.", "known_errors": "Against measured intrinsic, I2 and single Shockley faults in 20 semiconductors, the median error was 10% (6 mJ/m²) in r²SCAN, 11% in HSE06, 18% in PBEsol and 29% in LDA. r²SCAN missed by a factor of 1.7 to 4.6 in ZnO, where it was low, and in GaN, InN, BeO, ZnS and ZnSe, where it was high. Other stackings' energies weren't checked. Cells half as long again moved 14 faults' energies by 1.2 mJ/m² (0.5%) on average, and at most by 9 (2.5%). The effect of strain or of carriers hasn't been checked against measurements.", "fault_energy_mJ_per_m2": {"r2SCAN": 6.0, "HSE06": 2.4, "PBEsol": 6.1, "LDA": 7.8}, "agreement": "The methods agree on the sign. They span 5.4, or 97% of their mean size.", "at_the_fault_r2SCAN": {"energy_for_each_cell_of_the_plane_meV": 4.7, "area_of_that_cell_ang2": 12.58, "on_the_coarser_mesh_mJ_per_m2": 6.0, "expansion_along_the_normal_ang": 0.011, "layers_by_cubic_or_hexagonal_stacking": "ccccchcccccccccchccccc", "nearest_inequivalent_atoms": [{"element": "S", "height_ang": -5.06, "stacking": "cubic", "neighbours_ang": "4 Zn at 2.334", "bader_charge_e": -0.96}, {"element": "Zn", "height_ang": -4.29, "stacking": "cubic", "neighbours_ang": "4 S at 2.334", "bader_charge_e": 0.97}, {"element": "S", "height_ang": -1.95, "stacking": "cubic", "neighbours_ang": "4 Zn at 2.336", "bader_charge_e": -0.97}, {"element": "Zn", "height_ang": -1.17, "stacking": "hexagonal", "neighbours_ang": "4 S at 2.337", "bader_charge_e": 0.97}, {"element": "S", "height_ang": 1.17, "stacking": "hexagonal", "neighbours_ang": "4 Zn at 2.336", "bader_charge_e": -0.97}, {"element": "Zn", "height_ang": 1.95, "stacking": "cubic", "neighbours_ang": "4 S at 2.335", "bader_charge_e": 0.98}, {"element": "S", "height_ang": 4.28, "stacking": "cubic", "neighbours_ang": "4 Zn at 2.334", "bader_charge_e": -0.96}, {"element": "Zn", "height_ang": 5.06, "stacking": "cubic", "neighbours_ang": "4 S at 2.334", "bader_charge_e": 0.97}]}, "perfect_crystal_r2SCAN": {"space_group": "F-43m (216)", "unstrained_cell_to_which_the_indices_refer": {"a_ang": 5.39, "b_ang": 5.39, "c_ang": 5.39, "alpha": 90.0, "beta": 90.0, "gamma": 90.0}, "bulk_modulus_at_fixed_shape_and_sites_GPa": 79, "unstrained_gap_eV": 2.71, "atoms": [{"element": "S", "neighbours_ang": "4 Zn at 2.334", "bader_charge_e": -0.96}, {"element": "Zn", "neighbours_ang": "4 S at 2.334", "bader_charge_e": 0.97}]}, "structure_r2SCAN": {"space_group": "P6_3mc (186)", "cell_ang": [[3.812, 0.0, 0.0], [1.906, 3.301, 0.0], [0.0, 0.0, 68.487]], "atoms_ang": ["Zn 0.000 0.000 -0.011", "S 0.000 0.000 2.323", "Zn 3.812 2.201 3.101", "S 3.812 2.201 5.435", "Zn 1.906 1.100 6.214", "S 1.906 1.100 8.548", "Zn 0.000 0.000 9.326", "S 0.000 0.000 11.660", "Zn 3.812 2.201 12.438", "S 3.812 2.201 14.772", "Zn 1.906 1.100 15.555", "S 1.906 1.100 17.893", "Zn 3.812 2.201 18.672", "S 3.812 2.201 21.006", "Zn 0.000 0.000 21.784", "S 0.000 0.000 24.118", "Zn 1.906 1.100 24.896", "S 1.906 1.100 27.230", "Zn 3.812 2.201 28.008", "S 3.812 2.201 30.342", "Zn 0.000 0.000 31.121", "S 0.000 0.000 33.455", "Zn 1.906 1.100 34.233", "S 1.906 1.100 36.567", "Zn 3.812 2.201 37.345", "S 3.812 2.201 39.679", "Zn 0.000 0.000 40.457", "S 0.000 0.000 42.791", "Zn 1.906 1.100 43.569", "S 1.906 1.100 45.903", "Zn 3.812 2.201 46.681", "S 3.812 2.201 49.015", "Zn 0.000 0.000 49.798", "S 0.000 0.000 52.136", "Zn 3.812 2.201 52.916", "S 3.812 2.201 55.249", "Zn 1.906 1.100 56.027", "S 1.906 1.100 58.362", "Zn 0.000 0.000 59.140", "S 0.000 0.000 61.474", "Zn 3.812 2.201 62.252", "S 3.812 2.201 64.586", "Zn 1.906 1.100 65.364", "S 1.906 1.100 67.698"]}, "notes_on_the_results": {"doubts": ["In HSE06 the DFT code warned of excitonic_instability. That is a numerical caution on a cell with little or no gap, and not a finding."]}, "run_times": ["r²SCAN relaxation of the perfect crystal, in the DFT code (2 atoms): 7 s on 8 vCPUs (AMD EPYC).", "r²SCAN relaxation of a fault, with single points of it and of the perfect crystal, in the DFT code, in which at least one calculation stopped for want of memory (44 atoms): 1,630 s on 16 vCPUs (Intel Xeon).", "HSE06 single points on r²SCAN's structures, in the DFT code (44 atoms): 33 s on one H100.", "PBEsol search for the perfect crystal's volume, in the DFT code (2 atoms): 4 s on 8 vCPUs (AMD EPYC).", "PBEsol single points on r²SCAN's structures, in the DFT code (44 atoms): 23 s on one H100.", "LDA search for the perfect crystal's volume, in the DFT code (2 atoms): 4 s on 8 vCPUs (AMD EPYC).", "LDA single points on r²SCAN's structures, in the DFT code (44 atoms): 27 s on one H100."]}